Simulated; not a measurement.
{"formula": "VSb2", "space_group": "C2/m", "property": "Bader charges", "method": {"name": "r²SCAN, with Bader's analysis of the density", "program": "our DFT code", "known_error": "In our tests on over 100 crystals, our DFT code's and VASP's mean charges of an element differed by 0.01 e in the median, and by about 0.3 e at most, in perchlorates, where our DFT code's match a calculation with all the electrons."}, "notes": ["Sites are numbered by element in the order of the structure's list, and are given only where an element's atoms differ by 0.05 e or more.", "A Bader charge is not an oxidation state: in a salt it's usually smaller, and in an alloy it also counts how the atoms share the space.", "Our own script averages the atoms' charges, and gives any maximum of the density on a bond between two like atoms of a non-metal or metalloid to those atoms.", "Electrons between the atoms, as in an electride, count as an atom's unless the density has a maximum there.", "The values leave out spin–orbit coupling."], "caution": "The crystal's structure or ground state is in some doubt; see the notes after the results.", "values": {"mean_charges_e": {"V": 0.89, "Sb": -0.44}, "charges_of_unlike_sites_e": {"Sb1": -0.32, "Sb2": -0.57}, "mean_basin_volumes_Å3": {"V": 11.8, "Sb": 25.6}}, "structure": {"cell": {"a": 10.068, "b": 3.597, "c": 8.104, "beta": 120.79}, "sites": [["V", "4i", 0.1507, 0, 0.1903], ["Sb", "4i", 0.1534, 0, 0.5423], ["Sb", "4i", 0.4054, 0, 0.1077]], "relaxed_in": "r²SCAN", "starting_structure": "a calculated one from the Open Quantum Materials Database"}, "ground_state": {"method": "r²SCAN", "program": "our DFT code", "energy_above_hull_meV_per_atom": 88, "magnetic_order": "antiferromagnetic"}, "notes_on_the_results": {"notes": ["The remaining notes are on the crystal's structure and ground state.", "Another structure of this formula, one built by analogy with a form of CrSb₂, in space group Pnnm, lies 33 meV per atom below the crystal.", "Only some starts reach its moments, and DFT often gives such a metal moments that the real one lacks, so this one's may not be real."]}, "run_times": {"this_property": ["Our DFT code, r²SCAN single point with Bader charges (12 atoms, 400 k-points, spin-polarised): 71 s on 16 vCPUs (Intel Xeon)."]}}